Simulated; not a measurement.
{"formula": "NiS3O9", "space_group": "Cc", "property": "electric field gradients and quadrupole couplings", "method": {"name": "r²SCAN+U (U = 2.4 eV on Ni)", "program": "our DFT code", "known_error": "In our tests on 74 crystals, none a known magnet or with a U, 83 quadrupole couplings lay typically 10% from the measured ones, but small ones can be far off, and in four salts with nearly degenerate d orbitals Fe's Mössbauer splittings were mostly 1.6 to 3 times too large."}, "notes": ["The gradients are for atoms at rest. Vzz is the tensor's principal value of largest size. A coupling is the size of eQVzz/h, for the isotope's tabulated quadrupole moment Q (Stone, IAEA, INDC(NDS)-0833, 2021). A site's number counts its element's sites in the structure's order.", "The gradient at Ni is less sure than the known error says. In our repeats of gradients over 0.3 × 10²¹ V/m² that passed our other checks, our DFT code's and VASP's sizes differed by over a quarter at 17 of 48 sites of Ni and 12 of 44 of Ir, against 4% of all others.", "The gradients are those of the magnetic state, whose order, uneven filling of the orbitals or slight distortion can give a site a gradient or an asymmetry that the structure's symmetry forbids. Where it makes a site's atoms differ, the largest is given. An NQR line leaves out the hyperfine field of that order, which would split it.", "The remaining notes are on the crystal's structure and ground state.", "In our tests on oxides of divalent Mn or Ni, the gap in r²SCAN with a U was mostly too narrow, by up to 1.8 eV.", "r²SCAN+U can choose the wrong magnetic order, or give one to a crystal that really has none."], "caution": "The crystal's structure or ground state is in some doubt; see the notes after the results.", "values": {"sites": {"Ni": {"Vzz_1e21_V_per_m2": 5.93, "asymmetry": 0.15, "isotope": "61Ni", "quadrupole_coupling_size_MHz": 23.2, "highest_NQR_line_MHz": 11.7}, "S1": {"Vzz_1e21_V_per_m2": 7.09, "asymmetry": 0.4, "isotope": "33S", "quadrupole_coupling_size_MHz": 11.9, "highest_NQR_line_MHz": 6.1}, "S2": {"Vzz_1e21_V_per_m2": -17.6, "asymmetry": 0.58, "isotope": "33S", "quadrupole_coupling_size_MHz": 29.5, "highest_NQR_line_MHz": 15.5}, "S3": {"Vzz_1e21_V_per_m2": 7.29, "asymmetry": 0.49, "isotope": "33S", "quadrupole_coupling_size_MHz": 12.2, "highest_NQR_line_MHz": 6.36}, "O1": {"Vzz_1e21_V_per_m2": 11.9, "asymmetry": 0.36, "Vzz_axis": "towards a neighbouring S", "isotope": "17O", "quadrupole_coupling_size_MHz": 7.38, "highest_NQR_line_MHz": 2.16}, "O2": {"Vzz_1e21_V_per_m2": 14.1, "asymmetry": 0.04, "Vzz_axis": "towards a neighbouring S", "isotope": "17O", "quadrupole_coupling_size_MHz": 8.7, "highest_NQR_line_MHz": 2.61}, "O3": {"Vzz_1e21_V_per_m2": 14.1, "asymmetry": 0.38, "Vzz_axis": "towards a neighbouring S", "isotope": "17O", "quadrupole_coupling_size_MHz": 8.72, "highest_NQR_line_MHz": 2.55}, "O4": {"Vzz_1e21_V_per_m2": -10.9, "asymmetry": 0.26, "Vzz_axis": "at 81° to its shortest bond (to S)", "isotope": "17O", "quadrupole_coupling_size_MHz": 6.73, "highest_NQR_line_MHz": 1.99}, "O5": {"Vzz_1e21_V_per_m2": 17.5, "asymmetry": 0.74, "Vzz_axis": "at 27° to its shortest bond (to S)", "isotope": "17O", "quadrupole_coupling_size_MHz": 10.8, "highest_NQR_line_MHz": 2.99}, "O6": {"Vzz_1e21_V_per_m2": 12.2, "asymmetry": 0.23, "Vzz_axis": "towards a neighbouring S", "isotope": "17O", "quadrupole_coupling_size_MHz": 7.53, "highest_NQR_line_MHz": 2.24}, "O7": {"Vzz_1e21_V_per_m2": -11.7, "asymmetry": 0.28, "Vzz_axis": "at 87° to its shortest bond (to S)", "isotope": "17O", "quadrupole_coupling_size_MHz": 7.22, "highest_NQR_line_MHz": 2.13}, "O8": {"Vzz_1e21_V_per_m2": 14.8, "asymmetry": 0.12, "Vzz_axis": "towards a neighbouring S", "isotope": "17O", "quadrupole_coupling_size_MHz": 9.18, "highest_NQR_line_MHz": 2.75}, "O9": {"Vzz_1e21_V_per_m2": 14.1, "asymmetry": 0.13, "Vzz_axis": "towards a neighbouring S", "isotope": "17O", "quadrupole_coupling_size_MHz": 8.75, "highest_NQR_line_MHz": 2.62}}}, "structure": {"cell": {"a": 13.49, "b": 7.14, "c": 9.301, "beta": 126.18}, "sites": [["Ni", "4a", 0, 0.2507, 0], ["S", "4a", 0.1162, 0.435, 0.81], ["S", "4a", 0.2242, -0.034, 0.8054], ["S", "4a", 0.3537, 0.4674, 0.6361], ["O", "4a", 0.0817, 0.2849, 0.6876], ["O", "4a", 0.061, 0.4341, 0.9056], ["O", "4a", 0.1088, 0.3771, 0.2413], ["O", "4a", 0.1651, 0.0857, 0.1205], ["O", "4a", 0.2625, 0.4004, 0.9569], ["O", "4a", 0.2843, 0.3096, 0.6241], ["O", "4a", 0.3558, 0.0635, 0.4207], ["O", "4a", 0.3892, 0.4, 0.277], ["O", "4a", 0.4547, 0.4273, 0.6246]], "relaxed_in": "r²SCAN+U (U = 2.4 eV on Ni)", "starting_structure": "a calculated one from the Alexandria database"}, "ground_state": {"method": "r²SCAN+U", "program": "our DFT code", "energy_above_hull_meV_per_atom": 43, "magnetic_order": "antiferromagnetic"}, "notes_on_the_results": {"notes": ["By Löwdin's projections, O5's p orbital along the axis of Vzz holds 1.36 electrons, and the two across it 1.79 each on average; O8's p orbital along the axis of Vzz holds 1.47 electrons, and the two across it 1.80 each on average; O9's p orbital along the axis of Vzz holds 1.47 electrons, and the two across it 1.78 each on average. These counts move charge from anions to cations, so they compare only between sites with like neighbours, and to about 0.03 electron. In our tests such counts followed large changes of a gradient, but not always those of about 10%.", "The remaining notes are on the crystal's structure and ground state.", "The crystal's relaxation moved far from the starting structure."]}, "run_times": {"this_property": ["Our DFT code, r²SCAN+U single point with electric field gradients (26 atoms, 120 k-points, spin-polarised): 1.8 min on 16 vCPUs (AMD EPYC).", "Our DFT code, r²SCAN+U single point (26 atoms, 120 k-points, spin-polarised): 3.6 min on 16 vCPUs (AMD EPYC).", "Together these used 86 vCPU-minutes."]}}